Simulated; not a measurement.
{"formula": "Sr3Ag9Ga2", "space_group": "Immm", "property": "relaxed structure and formation energy", "method": {"name": "r²SCAN", "program": "dft", "known_error": "On alloys and other crystals with few anions or none in our tests, it missed measured formation enthalpies by 0.05 eV per atom and volumes by 1.5% on average. Its competing phases and elements may have used any of our builds. Put on one zero, their energies agreed within 0.13 meV per atom in nine of ten, but about one magnetic run in fifty ended in another state."}, "notes": ["A learned potential took the relaxation's first steps, and DFT finished it. No distortion of lower symmetry was looked for, except any that an order of spins or orbitals brings, so the crystal may be unstable against one.", "The hull is built from a list of measured and predicted phases of these elements, in the same method. Most of those were relaxed by a learned potential and then loosely by DFT, which in a few left the potential's cell as it was.", "In our tests the cohesive energies of 22 transition metals missed by 0.4 eV per atom on average, and a compound carries its elements' errors in proportion.", "The states at the Fermi level are averaged over about 0.1 eV.", "A label such as Sr1 counts that element's sites, in the structure's order.", "The formation energy is relative to fcc Sr (ferromagnetic in r²SCAN, unlike the real metal; the moments lower that metal by about 8 meV per Sr atom), fcc Ag and α-Ga.", "Our list of phases has no other structure of this formula, so none was compared."], "values": {"formation_energy_eV_per_atom": -0.204, "energy_above_hull_meV_per_atom": 74, "cohesive_energy_eV_per_atom": 2.84, "band_gap_eV": 0.0, "states_at_fermi_level_per_eV_per_atom": 0.4, "unenhanced_sommerfeld_coefficient_mJ_per_K2_per_mol_of_atoms": 0.94, "density_g_per_cm3": 7.26, "volume_Å3_per_atom": 22.42, "magnetic_order": "none", "dimensions_of_bonding": 3, "is_polar": false, "nearest_neighbours_Å": {"Ag–Ga": 2.68, "Ag–Ag": 2.75, "Sr–Ag": 3.24}, "neighbours": {"Sr1": "12 Ag (4 at 3.24 and 8 at 3.57 Å) and 4 Ga at 3.67 Å", "Sr2": "14 Ag at 3.30 to 3.79 Å and 2 Ga at 3.37 Å", "Ag1": "4 Ag at 2.75 Å, 4 Ga at 3.23 Å and 4 Sr at 3.44 Å", "Ag2": "5 Ag at 2.75 to 3.19 Å, 2 Ga at 2.83 Å and 4 Sr (1 at 3.24, 2 at 3.36 and 1 at 3.79 Å)", "Ag3": "1 Ga at 2.68 Å, 4 Ag (2 at 2.80 and 2 at 2.87 Å) and 5 Sr (2 at 3.30, 2 at 3.57 and 1 at 3.63 Å)", "Ga": "8 Ag (2 at 2.68, 4 at 2.83 and 2 at 3.23 Å) and 4 Sr (2 at 3.37 and 2 at 3.67 Å)"}, "lowest_mixture_of_other_formulas": [{"formula": "SrAg5", "space_group": "P6/mmm", "share_of_atoms": 0.714, "formation_energy_eV_per_atom": -0.181, "structure_is_from": "the Materials Project"}, {"formula": "SrGa2", "space_group": "P6/mmm", "share_of_atoms": 0.214, "formation_energy_eV_per_atom": -0.602, "structure_is_from": "the Materials Project"}, {"formula": "SrAg2", "space_group": "Imma", "share_of_atoms": 0.071, "formation_energy_eV_per_atom": -0.287, "structure_is_from": "the Materials Project"}], "energy_above_that_mixture_meV_per_atom": 74}, "structure": {"cell": {"a": 4.668, "b": 10.12, "c": 13.288}, "sites": [["Sr", "2a", 0, 0, 0], ["Sr", "4i", 0, 0, 0.3101], ["Ag", "2d", 0.5, 0, 0.5], ["Ag", "8l", 0, 0.2788, 0.1202], ["Ag", "8l", 0, 0.3582, 0.3279], ["Ga", "4h", 0, 0.2201, 0.5]], "relaxed_in": "r²SCAN", "before_relaxation": {"source": "a calculated one from the Alexandria database", "space_group": "Immm", "cell": {"a": 4.656, "b": 10.369, "c": 13.419}, "sites": [["Sr", "2a", 0, 0, 0], ["Sr", "4i", 0, 0, 0.3095], ["Ag", "2d", 0.5, 0, 0.5], ["Ag", "8l", 0, 0.2801, 0.1213], ["Ag", "8l", 0, 0.3622, 0.3304], ["Ga", "4h", 0, 0.2164, 0.5]]}}, "notes_on_the_results": {"notes": ["No lower state came from starting with parallel spins."]}, "run_times": {"relaxation_and_ground_state": ["The learned potential PET-MAD, first guess at the structure, which DFT may not use (14 atoms): 19 s on 4 vCPUs (AMD EPYC).", "r²SCAN single point, 2 runs (14 atoms): 12 s (135 k-points, light settings) and 19 s (45 k-points, spin-polarised) on 4 vCPUs (AMD EPYC).", "r²SCAN single point, 3 runs (14 atoms): from 10 s to 13 s (both of those: 135 k-points, spin-polarised, light settings) on 16 vCPUs (AMD EPYC), summing to 35 s.", "r²SCAN relaxation, 2 runs (14 atoms): 12 s (135 k-points, 4 steps) and 24 s (288 k-points, 5 steps) on 16 vCPUs (AMD EPYC).", "r²SCAN single point with band energies (14 atoms, 135 k-points, bands at 148 k-points): 25 s on 16 vCPUs (AMD EPYC).", "Together these used 29 vCPU-minutes."]}}